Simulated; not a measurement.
{"formula": "NaFeCoAs2", "space_group": "I-4m2", "property": "relaxed structure and formation energy", "method": {"name": "r²SCAN", "program": "dft", "known_error": "On magnetic metals in our tests, it missed measured formation enthalpies by 0.08 eV per atom and volumes by 2% on average. Its competing phases and elements may have used any of our builds. Put on one zero, their energies agreed within 0.13 meV per atom in nine of ten, but about one magnetic run in fifty ended in another state."}, "notes": ["A learned potential took the relaxation's first steps, and DFT finished it. No distortion of lower symmetry was looked for, except any that an order of spins or orbitals brings, so the crystal may be unstable against one.", "The hull is built from a list of measured and predicted phases of these elements, in the same method. Most of those were relaxed by a learned potential and then loosely by DFT, which in a few left the potential's cell as it was.", "In our tests the cohesive energies of 22 transition metals missed by 0.4 eV per atom on average, and a compound carries its elements' errors in proportion.", "Our list of phases has no other structure of this formula, so none was compared.", "r²SCAN puts the magnetic metals Cr, Fe and Co too low in energy beside many of their compounds, so one that has been made can seem unstable, most of all where that element is among its competing phases. In our tests, the formation energies of CoSb, Co₂P, Zr₂Co, HfCo₂, FeGe, FeSi and Cr₃Si lay about 0.1 to 0.2 eV per atom above measured ones, but those of Pt's alloys with Cr or Fe (CrPt₃, FePt, FePt₃ and Fe₃Pt) lay about as far below.", "r²SCAN can give a metal moments that are too large, or that the real one lacks, and can choose the wrong order."], "caution": "Some of these results are doubtful; see the notes after them.", "structure": {"cell": {"a": 3.859, "c": 12.286}, "sites": [["Na", "2a", 0, 0, 0], ["Fe", "2c", 0, 0.5, 0.25], ["Co", "2d", 0, 0.5, 0.75], ["As", "4e", 0, 0, 0.3601]], "relaxed_in": "r²SCAN", "before_relaxation": {"source": "a calculated one from the Alexandria database", "space_group": "I-4m2", "cell": {"a": 3.828, "c": 11.819}, "sites": [["Na", "2a", 0, 0, 0], ["Fe", "2c", 0, 0.5, 0.25], ["Co", "2d", 0, 0.5, 0.75], ["As", "4e", 0, 0, 0.3589]]}}, "values": {"formation_energy_eV_per_atom": -0.29, "energy_above_hull_meV_per_atom": 64, "cohesive_energy_eV_per_atom": 3.53, "band_gap_eV": 0.0, "states_at_fermi_level_per_eV_per_atom": 0.13, "unenhanced_sommerfeld_coefficient_mJ_per_K2_per_mol_of_atoms": 0.31, "density_g_per_cm3": 5.22, "volume_Å3_per_atom": 18.3, "magnetic_order": "antiferromagnetic", "kind_of_order_is_decided_in_this_method": true, "net_moment_μB_per_formula_unit": 0.0, "dimensions_of_bonding": 3, "is_polar": false, "nearest_neighbours_Å": {"Co–As": 2.36, "Fe–As": 2.36, "Na–As": 3.23}, "neighbours": {"Na": "8 As at 3.23 Å [NaAs₈ cube]", "Fe": "4 As at 2.36 Å and 4 Co at 2.73 Å [FeAs₄ tetrahedron]", "Co": "4 As at 2.36 Å and 4 Fe at 2.73 Å [CoAs₄ tetrahedron]", "As": "2 Fe at 2.36 Å, 2 Co at 2.36 Å and 4 Na at 3.23 Å"}, "shortest_distances_of_other_pairs_Å": {"Na–Fe": 3.63, "Na–Co": 3.63, "Na–Na": 3.86, "Fe–Fe": 3.86, "Co–Co": 3.86}, "lowest_mixture_of_other_formulas": [{"formula": "CoAs3", "space_group": "Im-3", "share_of_atoms": 0.267, "formation_energy_eV_per_atom": -0.285, "structure_is_from": "the Materials Project"}, {"formula": "NaAs", "space_group": "P2_1/c", "share_of_atoms": 0.267, "formation_energy_eV_per_atom": -0.516, "structure_is_from": "the Materials Project"}, {"formula": "FeCo", "space_group": "Pm-3m", "share_of_atoms": 0.267, "formation_energy_eV_per_atom": -0.219, "structure_is_from": "the Materials Project"}, {"formula": "NaFeAs", "space_group": "P4/nmm", "share_of_atoms": 0.2, "formation_energy_eV_per_atom": -0.411, "structure_is_from": "the Materials Project"}], "energy_above_that_mixture_meV_per_atom": 64}, "notes_on_the_results": {"notes": ["The states at the Fermi level are averaged over about 0.1 eV. Its bands overlap so little that this average may be what gives it most of them, so they and the Sommerfeld coefficient are only rough.", "Through its 8 As, Na shares faces with 4 Na, edges with 4 Na, 4 Fe and 4 Co, and corners with 8 Fe and 8 Co. Through its 4 As, Fe shares edges with 4 Na and 4 Co, and corners with 8 Na and 4 Fe (Fe–As–Fe 110°). Through its 4 As, Co shares edges with 4 Na and 4 Fe, and corners with 8 Na and 4 Co (Co–As–Co 110°).", "The formation energy is relative to bcc Na, ferromagnetic bcc Fe, ferromagnetic fcc Co (lower in r²SCAN than its usual form) and black As (not its usual form).", "In its magnetic order, a distortion strains the crystal by up to 0.5%, which is averaged out in the structure that is given.", "It has no gap, as the valence and conduction bands overlap, by at least 0.03 eV.", "Its bands, in r²SCAN, touch or overlap only slightly, and that functional can close a real gap."]}, "run_times": {"relaxation_and_ground_state": ["The learned potential PET-OMat, first guess at the structure, which DFT may not use (5 atoms): 14 s on 4 vCPUs (Intel Xeon).", "r²SCAN single point (5 atoms, 100 k-points, spin-polarised): 90 s on 4 vCPUs (Intel Xeon).", "r²SCAN relaxation, 3 runs (5 atoms): from 22 s (400 k-points, spin-polarised, 2 steps) to 47 s (512 k-points, spin-polarised, 8 steps) on 4 vCPUs (Intel Xeon), summing to 91 s.", "r²SCAN relaxation (10 atoms, 200 k-points, spin-polarised, 6 steps): 34 s on 16 vCPUs (Intel Xeon).", "r²SCAN single point, 10 runs: from 16 s (5 atoms, 512 k-points, spin-polarised, light settings) to 85 s (10 atoms, 256 k-points, spin-polarised, light settings) on 4 vCPUs (Intel Xeon), summing to 8.1 min.", "r²SCAN single point, 5 runs (spin-polarised): from 15 s (10 atoms, 504 k-points) to 64 s (20 atoms, 128 k-points, light settings) on 16 vCPUs (Intel Xeon), summing to 2.5 min.", "r²SCAN single point with band energies, 4 runs (10 atoms, 504 k-points, spin-polarised): from 22 s (bands at 14 k-points) to 95 s (bands at 705 k-points) on 16 vCPUs (Intel Xeon), summing to 3.3 min.", "Together these used 2.4 vCPU-hours."]}}